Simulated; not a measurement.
{"property": "binding energies and charge levels of a defect pair", "host": "crystalline InGaZnO₄, with Ga and Zn ordered in rows", "formula": "InGaZnO4", "space_group": "P2/m", "defect": "Zn on a site of Ga next to a vacancy of In", "symbol": "Zn_Ga–v_In", "method": "The defects' values and the gaps are calculated by DFT, and not measured. The main ones are the hybrid HSE06's, with PBE0's and r²SCAN's beside them where those were obtained. The program is the DFT code (and for some runs version 0.2.0), a plane-wave PAW code, at 420 eV, with one mean-value k-point in each supercell. In every functional the cell is held at r²SCAN's lattice, and the host's sites and the distances between them are r²SCAN's. At each charge r²SCAN relaxed many starts in the small cell (sites, bonds made or broken, spins and random moves), and the best of those in the main cell. HSE06 then relaxed the best few at the charges that might be stable, with further starts where a carrier might settle on one atom. PBE0, whose gap is wider, relaxed HSE06's lowest states again. Charged cells have Kumagai and Oba's correction (Phys. Rev. B 89, 195205), by our own code, with the static permittivity. Band edges are the perfect crystal's in the same functional, a hybrid's from a coarse mesh plus r²SCAN's change to a fine one, and they aren't shifted to the measured gap. As a check of the size, r²SCAN's lowest structures were relaxed again in the large cell. There is no spin–orbit coupling, dispersion term or vibrational energy. Each run's spin is collinear and fixed. Open shells with no net spin were tried only on dangling bonds in a covalent crystal, or where some moments had turned over by themselves. Holes on separate anions were mostly tried only with parallel spins, so their net spin is undecided.", "known_error": "Against 60 measured levels of pairs, most of them in Si and none a deep one in an oxide, this method's HSE06 missed by 0.09 eV on average and by at most 0.42, so close levels or spins may be in the wrong order, and 14 of the 60 came out metastable or at or beyond a band's edge. Against 18 measured binding energies HSE06 missed by 0.21 eV on average and by at most 0.74, nearly always binding too strongly. Other functionals' values weren't checked against measurements. Levels in wide-gap oxides and nitrides are probably less sure, since they move with the share of exact exchange. The large cell moved about 95% of r²SCAN's levels and bindings by 0.09 eV or less, though it tends to move a layered host's further. Searching 61 defects again, with three times the random moves, found a lower state in HSE06 for 5 of them, by 0.2 to 0.5 eV, and at 7 of 183 stable charges.", "definitions": "The two parts are nearest neighbours of their kinds of site, and an interstitial lies beside its partner or on an atom beside it. A binding energy is the separate parts' energy less the pair's, so it's positive where they attract. At a fixed charge the parts share it in the cheapest way that their counted states allow, which may leave a hole (h⁺) or an electron (e⁻) to the crystal. At a given Fermi level each has its own stable charge, and electrons come and go at that level. A neutral defect is the lowest of its neutral state and its charged ones with their carriers given to the crystal, at the band's edge or self-trapped. Each charge has the lowest sites, shape and spin that were found for it, so a level may join states on unlike sites. Levels are thermodynamic. Stable charges, structures and unlabelled values are HSE06's. A level at or just beyond an edge is of a localised state, and may lie inside the real gap, above all where HSE06's is too narrow. Another functional's values are for the same charges, from its own valence band, and may lie outside its own gap. They're left out where no such state was obtained in it, or its lowest isn't counted. A state isn't counted if a carrier has over 30% of its weight spread on the far half of the atoms, so shallow, hydrogen-like levels are missing, and such a donor or acceptor shows as charged across the gap. Nor is one in which the host breaks down at an extreme charge, by joining its anions with more holes than the parts bring or by further atoms leaving their sites, though most that have a milder charge's shape do count, as do most pairs with v_O at +2. Such states weren't searched in full. A state's energy is its cell's less the perfect cell's, with its electrons exchanged at the valence band's top and no reservoir for its atoms. Its nearest atoms are in Å from its middle. An atom's moment is the spin in its share of the cell, which can be a neighbour's dangling bond's. A small v is a vacancy.", "notes_with_values_in_HSE06_unless_they_name_another_method": ["Some of these results are doubtful; see the notes after them."], "band_gap_eV": {"HSE06": 2.98, "PBE0": 3.68, "r2SCAN": 1.78}, "binding_energies": {"at_fixed_charge": [{"reaction": "Zn_Ga(+1) + v_In(0) → Zn_Ga–v_In(+1)", "binding_eV": {"HSE06": 1.1, "r2SCAN": 0.13}}, {"reaction": "Zn_Ga(0) + v_In(0) → Zn_Ga–v_In(0)", "doubt": "Undecided, since in HSE06 it would move by +0.5 eV with the rearranged states that aren't counted.", "binding_eV": {"HSE06": 0.7, "PBE0": 0.71}}, {"reaction": "Zn_Ga(-1) + v_In(0) → Zn_Ga–v_In(-1)", "binding_eV": {"HSE06": 0.31, "PBE0": 0.31, "r2SCAN": 0.3, "r2SCAN_in_the_large_cell": 0.2}}, {"reaction": "Zn_Ga(-1) + v_In(-2) → Zn_Ga–v_In(-3)", "binding_eV": {"HSE06": -0.47, "PBE0": -0.46, "r2SCAN": -0.48, "r2SCAN_in_the_large_cell": -0.43}}, {"reaction": "Zn_Ga(-1) + v_In(-3) → Zn_Ga–v_In(-4)", "binding_eV": {"HSE06": -0.96, "PBE0": -0.96, "r2SCAN": -0.95, "r2SCAN_in_the_large_cell": -0.87}}], "by_fermi_level_in_HSE06": [{"fermi_level": "the valence band's top", "reaction": "Zn_Ga(+1) + v_In(0) → Zn_Ga–v_In(+1)", "doubt": "Undecided, since in HSE06 it would move by +0.9 eV with the rearranged states that aren't counted.", "binding_eV": {"HSE06": 1.1}}, {"fermi_level": "mid-gap", "reaction": "Zn_Ga(-1) + v_In(-3) → Zn_Ga–v_In(-1) + 3 e⁻", "binding_eV": {"HSE06": 0.04}}, {"fermi_level": "the conduction band's bottom", "reaction": "Zn_Ga(-1) + v_In(-3) → Zn_Ga–v_In(-4)", "binding_eV": {"HSE06": -0.96}}], "between_neutral_defects_in_HSE06": {"doubt": "Undecided, since in HSE06 it would move by +0.5 eV with the rearranged states that aren't counted.", "binding_eV": {"HSE06": 0.7}, "with_their_carriers_in_the_crystal": []}}, "stable_charges_in_HSE06": [1, 0, -1, -3, -4], "charge_transition_levels": [{"transition": "(+1/0)", "above_valence_band_eV": {"HSE06": 0.45}, "below_conduction_band_in_HSE06_eV": 2.53}, {"transition": "(0/-1)", "above_valence_band_eV": {"HSE06": 1.0, "PBE0": 1.39}, "below_conduction_band_in_HSE06_eV": 1.98}, {"transition": "(-1/-3)", "above_valence_band_eV": {"HSE06": 1.77, "PBE0": 2.15, "r2SCAN": 0.64, "r2SCAN_in_the_large_cell": 0.57}, "below_conduction_band_in_HSE06_eV": 1.22}, {"transition": "(-3/-4)", "above_valence_band_eV": {"HSE06": 1.95, "PBE0": 2.34, "r2SCAN": 1.18, "r2SCAN_in_the_large_cell": 1.15}, "below_conduction_band_in_HSE06_eV": 1.04}], "levels_of_metastable_charges_between": [{"transition": "(-1/-2)", "above_valence_band_eV": {"HSE06": 2.08, "r2SCAN": 0.52}, "below_conduction_band_in_HSE06_eV": 0.9}, {"transition": "(-2/-3)", "above_valence_band_eV": {"HSE06": 1.45, "r2SCAN": 0.76}, "below_conduction_band_in_HSE06_eV": 1.53}], "parts_alone": {"Zn_Ga": {"stable_charges_in_HSE06": [1, 0, -1], "charge_transition_levels": [{"transition": "(+1/0)", "above_valence_band_eV": {"HSE06": 0.05, "PBE0": 0.43, "r2SCAN": -0.11}, "below_conduction_band_in_HSE06_eV": 2.93}, {"transition": "(0/-1)", "above_valence_band_eV": {"HSE06": 0.61, "PBE0": 1.0, "r2SCAN": 0.21, "r2SCAN_in_the_large_cell": 0.2}, "below_conduction_band_in_HSE06_eV": 2.37}]}, "v_In": {"stable_charges_in_HSE06": [0, -2, -3], "charge_transition_levels": [{"transition": "(0/-2)", "above_valence_band_eV": {"HSE06": 1.38, "PBE0": 1.76, "r2SCAN": 0.25, "r2SCAN_in_the_large_cell": 0.26}, "below_conduction_band_in_HSE06_eV": 1.6}, {"transition": "(-2/-3)", "above_valence_band_eV": {"HSE06": 1.45, "PBE0": 1.84, "r2SCAN": 0.7, "r2SCAN_in_the_large_cell": 0.71}, "below_conduction_band_in_HSE06_eV": 1.53}], "levels_of_metastable_charges_between": [{"transition": "(0/-1)", "above_valence_band_eV": {"HSE06": 1.49, "PBE0": 1.86, "r2SCAN": 0.08, "r2SCAN_in_the_large_cell": 0.11}, "below_conduction_band_in_HSE06_eV": 1.49}, {"transition": "(-1/-2)", "above_valence_band_eV": {"HSE06": 1.27, "PBE0": 1.66, "r2SCAN": 0.43, "r2SCAN_in_the_large_cell": 0.41}, "below_conduction_band_in_HSE06_eV": 1.71}]}}, "states": [{"method": "HSE06", "charge": 2, "stable_for_fermi_levels_eV": null, "net_spin_μB": 6, "structure": "One Zn lies on a 5-fold site of Ga, with 5 O at 1.93 to 2.40 Å. A 6-fold site of In is empty, 3.62 Å from the Zn. Its largest moments, in μB, are 0.91 on O, 0.89 on O, 0.88 on O, 0.88 on O, 0.88 on O and 0.76 on O.", "energy_eV": {"HSE06": 6078.89}, "of_which_Kumagai_Oba_correction_eV": 0.101}, {"method": "HSE06", "charge": 1, "stable_for_fermi_levels_eV": [0.0, 0.45], "net_spin_μB": 3, "structure": "One O lies between the sites, with 1 O at 1.30 Å and 1 In at 2.23 Å. One Zn lies on a 5-fold site of Ga, with 4 O at 1.92 to 2.04 Å. A 6-fold site of In is empty, 1.43 Å from the O and 3.76 Å from the Zn. A 4-fold site of O is empty, 1.77 Å from the O and 2.13 Å from the Zn. The two empty sites are 2.21 Å apart. Those two atoms are 3.69 Å apart. Of the host's other atoms, these have drawn together: In–O from 3.38 to 2.23 Å. Of the host's other atoms, these have drawn apart: In–O from 2.17 to 2.88 Å. Its largest moments, in μB, are 0.93 on O, 0.92 on O, 0.54 on O and 0.42 on O.", "energy_eV": {"HSE06": 6077.233}, "of_which_Kumagai_Oba_correction_eV": -0.085, "nearest_atoms": ["O 0.58 -0.07 1.31", "Zn -0.19 0.64 -2.23", "O 1.43 -0.67 2.09", "O 1.35 1.58 -1.56", "O -0.12 -1.29 -2.12", "O -1.84 1.65 -2.23", "O -0.08 0.70 -4.27", "In 1.59 1.81 0.65", "O -2.03 -2.31 -0.10", "O -0.22 -3.33 2.21", "In -1.96 1.63 1.25", "O -2.07 -0.20 2.25", "O 1.69 -2.30 -0.20", "O -0.12 2.46 1.85", "In 3.29 -1.27 1.07", "O 3.23 0.59 0.12"], "next_state_found": {"method": "HSE06", "higher_by_eV": {"HSE06": 1.62}, "net_spin_μB": 5, "structure": "One Zn lies on a 5-fold site of Ga, with 5 O at 1.96 to 2.14 Å. A 6-fold site of In is empty, 3.74 Å from the Zn. Its largest moments, in μB, are 0.90 on O, 0.90 on O, 0.90 on O, 0.90 on O and 0.78 on O."}}, {"method": "HSE06", "charge": 0, "stable_for_fermi_levels_eV": [0.45, 1.0], "net_spin_μB": 2, "structure": "One O lies between the sites, with 1 O at 1.30 Å and 1 In at 2.22 Å. One Zn lies on a 5-fold site of Ga, with 4 O at 1.92 to 2.04 Å. A 6-fold site of In is empty, 1.57 Å from the O and 3.77 Å from the Zn. A 4-fold site of O is empty, 1.93 Å from the O and 2.14 Å from the Zn. The two empty sites are 2.21 Å apart. Those two atoms are 3.90 Å apart. Of the host's other atoms, these have drawn together: In–O from 3.38 to 2.23 Å. Of the host's other atoms, these have drawn apart: In–O from 2.17 to 2.88 Å. Its largest moments, in μB, are 0.93 on O, 0.53 on O and 0.42 on O.", "energy_eV": {"HSE06": 6077.683}, "of_which_Kumagai_Oba_correction_eV": 0, "nearest_atoms": ["O 0.61 -0.01 1.47", "Zn -0.20 0.62 -2.29", "O 1.53 -0.65 2.13", "O 1.33 1.57 -1.61", "O -0.13 -1.32 -2.31", "O -1.85 1.63 -2.27", "O -0.09 0.71 -4.33", "In 1.57 1.79 0.60", "O -2.04 -2.31 -0.16", "O -0.23 -3.36 2.15", "In -1.98 1.62 1.20", "O -2.09 -0.21 2.18", "O 1.70 -2.31 -0.23", "O -0.15 2.47 1.80", "Zn 1.41 -0.35 4.20", "In 3.21 -1.35 0.86", "Zn -0.20 -1.28 -4.65"], "next_state_found": {"method": "HSE06", "higher_by_eV": {"HSE06": 0.2}, "net_spin_μB": 2, "structure": "One O lies between the sites, with 1 O at 1.30 Å and 1 In at 2.22 Å. One Zn lies on a 5-fold site of Ga, with 4 O at 1.92 to 2.04 Å. A 6-fold site of In is empty, 1.55 Å from the O and 3.76 Å from the Zn. A 4-fold site of O is empty, 1.93 Å from the O and 2.14 Å from the Zn. The two empty sites are 2.21 Å apart. Those two atoms are 3.90 Å apart. Of the host's other atoms, these have drawn together: In–O from 3.38 to 2.23 Å. Of the host's other atoms, these have drawn apart: In–O from 2.17 to 2.90 Å. Its largest moments, in μB, are 0.92 on O, 0.54 on O and 0.41 on O."}}, {"method": "HSE06", "charge": -1, "stable_for_fermi_levels_eV": [1.0, 1.77], "net_spin_μB": 1, "structure": "One O lies between the sites, with 1 O at 1.30 Å and 1 In at 2.22 Å. One Zn lies on a 5-fold site of Ga, with 4 O at 1.92 to 2.04 Å. A 6-fold site of In is empty, 1.56 Å from the O and 3.75 Å from the Zn. A 4-fold site of O is empty, 1.93 Å from the O and 2.14 Å from the Zn. The two empty sites are 2.21 Å apart. Those two atoms are 3.90 Å apart. Of the host's other atoms, these have drawn together: In–O from 3.38 to 2.23 Å. Of the host's other atoms, these have drawn apart: In–O from 2.17 to 2.88 Å. Its largest moments, in μB, are 0.53 on O and 0.42 on O.", "energy_eV": {"HSE06": 6078.687}, "of_which_Kumagai_Oba_correction_eV": 0.335, "nearest_atoms": ["O 0.61 -0.01 1.47", "Zn -0.20 0.60 -2.29", "O 1.53 -0.65 2.13", "O 1.32 1.56 -1.60", "O -0.14 -1.33 -2.35", "O -1.85 1.64 -2.28", "O -0.09 0.72 -4.33", "In 1.57 1.79 0.60", "O -2.05 -2.30 -0.10", "In -1.97 1.62 1.20", "O -0.21 -3.41 2.19", "O 1.72 -2.31 -0.24", "O -2.13 -0.17 2.22", "O -0.14 2.48 1.80", "Zn 1.41 -0.35 4.20", "In 3.22 -1.34 0.86", "Zn -0.22 -1.28 -4.61"], "next_state_found": {"method": "HSE06", "higher_by_eV": {"HSE06": 1.02}, "net_spin_μB": 3, "structure": "One Zn lies on a 5-fold site of Ga, with 5 O at 1.97 to 2.16 Å. A 6-fold site of In is empty, 3.72 Å from the Zn. Its largest moments, in μB, are 0.92 on O, 0.92 on O and 0.92 on O."}}, {"method": "HSE06", "charge": -2, "stable_for_fermi_levels_eV": null, "net_spin_μB": 2, "structure": "One Zn lies on a 5-fold site of Ga, with 5 O at 1.97 to 2.18 Å. A 6-fold site of In is empty, 3.71 Å from the Zn. Its largest moments, in μB, are 0.92 on O and 0.91 on O.", "energy_eV": {"HSE06": 6080.769}, "of_which_Kumagai_Oba_correction_eV": 0.909}, {"method": "HSE06", "charge": -3, "stable_for_fermi_levels_eV": [1.77, 1.95], "net_spin_μB": 1, "structure": "One Zn lies on a 5-fold site of Ga, with 5 O at 1.97 to 2.18 Å. A 6-fold site of In is empty, 3.71 Å from the Zn. Its largest moments, in μB, are 0.92 on O.", "energy_eV": {"HSE06": 6082.218}, "of_which_Kumagai_Oba_correction_eV": 1.751, "nearest_atoms": ["Zn 0.81 -0.46 -1.61", "O -0.87 0.57 -1.78", "O 2.53 0.48 -1.88", "O 0.89 -2.45 -1.76", "O 1.02 -0.58 0.43", "O 0.88 -0.46 -3.78", "O 1.00 1.49 2.67", "O -2.65 -0.60 0.52", "O -0.84 -1.68 2.83", "O -0.79 2.62 0.39", "O -2.70 1.53 2.84", "Ga 2.49 0.46 -3.91", "Zn -0.85 0.47 -3.96"], "next_state_found": {"method": "HSE06", "higher_by_eV": {"HSE06": 0.18}, "net_spin_μB": 1, "structure": "One Zn lies on a 5-fold site of Ga, with 5 O at 1.96 to 2.17 Å. A 6-fold site of In is empty, 3.73 Å from the Zn. Its largest moments, in μB, are 0.91 on O."}}, {"method": "HSE06", "charge": -4, "stable_for_fermi_levels_eV": [1.95, 2.98], "net_spin_μB": 0, "structure": "One Zn lies on a 5-fold site of Ga, with 5 O at 1.91 to 2.37 Å. A 6-fold site of In is empty, 3.58 Å from the Zn.", "energy_eV": {"HSE06": 6084.165}, "of_which_Kumagai_Oba_correction_eV": 2.895, "nearest_atoms": ["Zn 0.83 -0.47 -1.52", "O 1.07 -0.61 0.37", "O -0.87 0.57 -1.87", "O 2.53 0.51 -2.00", "O 0.87 -2.49 -1.90", "O 0.87 -0.46 -3.89", "O -2.70 -0.60 0.43", "O 1.05 1.55 2.64", "O -0.81 2.64 0.32", "O -0.86 -1.70 2.76", "O -2.73 1.53 2.76"], "next_state_found": {"method": "HSE06", "higher_by_eV": {"HSE06": 0.12}, "net_spin_μB": 0, "structure": "One Zn lies on a 5-fold site of Ga, with 5 O at 1.91 to 2.37 Å. A 6-fold site of In is empty, 3.60 Å from the Zn."}}], "search": {"charges_tried": [-6, -5, -4, -3, -2, -1, 0, 1, 2], "r2SCAN_relaxations_in_the_small_cell": 455, "r2SCAN_relaxations_in_the_main_cell": 65, "HSE06_relaxations": 47}, "host_crystal": {"lattice": "relaxed in r²SCAN", "primitive_cell_Å": ["6.6339 0.0247 0.0277", "-1.6478 2.8541 0.0000", "1.6985 0.9806 8.6079"], "atoms_Å": ["Ga 1.6543 2.8578 0.0470", "In 1.6927 2.8800 5.5759", "Ga 0.0327 1.9216 2.4968", "O 1.6350 2.8467 2.2002", "O 0.0520 1.9327 0.3436", "O 6.6606 1.9428 4.4664", "O 5.0066 0.9878 6.7130", "Zn 1.6929 0.9774 8.5639", "In 5.0097 2.8923 5.5897", "Zn 3.3403 1.9285 2.5878", "O 5.0529 2.9173 2.3209", "O 3.2680 1.8868 0.2505", "O 3.3670 1.9440 4.5695", "O 1.6662 0.9620 6.5822"], "static_permittivity_in_r2SCAN_xx_yy_zz": [9.2, 9.1, 17.2], "supercells": {"small": {"atoms": 84, "nearest_image_Å": 9.9}, "main": {"atoms": 168, "nearest_image_Å": 13.2, "matrix": [[-2, -3, 1], [0, 3, -1], [-1, -3, -1]], "k_point": [0.147, 0.187, -0.292]}, "large": {"atoms": 336, "nearest_image_Å": 17.3}}}, "notes_on_the_results": {"notes_with_values_in_HSE06_unless_they_name_another_method": ["Zn_Ga–v_In(+1) is metastable: in r²SCAN the same atoms are 0.11 eV lower as another defect, which isn't counted and wasn't itself searched. There: One O lies 0.52 Å from a 6-fold site of In, with 1 O at 1.26 Å. One Zn lies on a 5-fold site of Ga, with 5 O at 1.95 to 2.16 Å. A 4-fold site of O is empty, 2.18 Å from the O and 4.53 Å from the Zn. Those two atoms are 3.53 Å apart. Of the host's other atoms, these have drawn together: O–In from 3.38 to 2.37 Å. Its largest moments, in μB, are 1.03 on O, 0.52 on O, 0.21 on O, -0.18 on O, -0.13 on O and -0.10 on O.", "Zn_Ga–v_In(+1) is metastable: in HSE06 the same atoms are 0.82 eV lower as another defect, which isn't counted and wasn't itself searched. There: One O lies 0.44 Å from a 6-fold site of In, with 1 O at 1.20 Å. One Zn lies on a 5-fold site of Ga, with 4 O at 1.93 to 2.04 Å. A 4-fold site of O is empty, 1.88 Å from the O and 2.13 Å from the Zn. Those two atoms are 3.55 Å apart. Of the host's other atoms, these have drawn together: In–O from 3.38 to 2.22 Å. Of the host's other atoms, these have drawn apart: Zn–O from 1.98 to 2.67 Å. Its largest moments, in μB, are 1.09 on O, 0.93 on O and 0.79 on O.", "Zn_Ga–v_In(+1) has more of the host's atoms off their sites than at -4, so its further carriers may be held by the rearranged host as much as by the defect.", "Zn_Ga–v_In(+1) wasn't searched in full, and its shape wasn't carried to further charges.", "Zn_Ga–v_In(0) is metastable: in r²SCAN the same atoms are 0.69 eV lower as another defect, which isn't counted and wasn't itself searched. There: One O lies 0.52 Å from a 6-fold site of In, with 1 O at 1.25 Å. One Zn lies on a 5-fold site of Ga, with 4 O at 1.93 to 2.04 Å. A 4-fold site of O is empty, 2.20 Å from the O and 2.12 Å from the Zn. Those two atoms are 3.91 Å apart. Of the host's other atoms, these have drawn together: In–O from 3.38 to 2.23 Å. Its largest moments, in μB, are 1.05 on O, 0.60 on O and 0.11 on O.", "Zn_Ga–v_In(0) is metastable: in HSE06 the same atoms are 0.49 eV lower as another defect, which isn't counted and wasn't itself searched. There: One O lies 0.44 Å from a 6-fold site of In, with 1 O at 1.20 Å. One Zn lies on a 5-fold site of Ga, with 4 O at 1.93 to 2.04 Å. A 4-fold site of O is empty, 1.94 Å from the O and 2.13 Å from the Zn. Those two atoms are 3.62 Å apart. Of the host's other atoms, these have drawn together: In–O from 3.38 to 2.22 Å. Of the host's other atoms, these have drawn apart: Zn–O from 1.98 to 2.61 Å. Its largest moments, in μB, are 1.10 on O and 0.76 on O.", "Zn_Ga–v_In(0) has more of the host's atoms off their sites than at -4, so its further carriers may be held by the rearranged host as much as by the defect.", "Zn_Ga–v_In(-1) has more of the host's atoms off their sites than at -4, so its further carriers may be held by the rearranged host as much as by the defect.", "Zn_Ga–v_In(-4) is metastable: in r²SCAN the same atoms are 0.15 eV lower as another defect, which isn't counted and wasn't itself searched. There: One Zn lies on a 5-fold site of Ga, with 5 O at 1.95 to 2.43 Å. One Zn lies on a 6-fold site of In, with 6 O at 1.99 to 2.31 Å. A 5-fold site of Zn is empty, 6.30 Å from the Zn and 3.50 Å from the Zn. Those two atoms are 3.56 Å apart.", "Zn_Ga–v_In(-4) has a charge correction of 2.9 eV, so its energy is less sure.", "In r²SCAN, at some Fermi levels, the atoms of Zn_Ga–v_In are lower as another defect of charge 0, which isn't counted. There: One O lies 0.52 Å from a 6-fold site of In, with 1 O at 1.25 Å. One Zn lies on a 5-fold site of Ga, with 4 O at 1.93 to 2.04 Å. A 4-fold site of O is empty, 2.20 Å from the O and 2.12 Å from the Zn. Those two atoms are 3.91 Å apart. Of the host's other atoms, these have drawn together: In–O from 3.38 to 2.23 Å. Its largest moments, in μB, are 1.05 on O, 0.60 on O and 0.11 on O.", "Zn_Ga–v_In(+2) has a state in which atoms of the host have joined or left their sites to take the further holes, which isn't counted. It would lie under the less positive charges for a Fermi level below 1.00 eV.", "v_In(0) has more of the host's atoms off their sites than at -3, so its further carriers may be held by the rearranged host as much as by the defect.", "v_In(+1) has a state in which atoms of the host have joined or left their sites to take the further holes, which isn't counted. It would lie under the less positive charges for a Fermi level below 0.60 eV."]}, "run_times": ["search of many r²SCAN relaxations, four at a time, in the small cell, 13 runs (83 to 84 atoms): 653 to 3,055 s each on 16 vCPUs (AMD EPYC, Intel Xeon).", "r²SCAN relaxation, in the main cell, 66 runs: 76 to 604 s each on 8 vCPUs (AMD EPYC, Intel Xeon).", "HSE06 band edges, in the primitive cell (14 atoms): 20 s on 32 vCPUs (AMD EPYC).", "r²SCAN band edges, in the primitive cell, 2 runs (14 atoms): 8 to 75 s each on 32 vCPUs (AMD EPYC).", "HSE06 relaxation, in the main cell, 48 runs: 7 to 40 s each on one H100.", "r²SCAN relaxation, in the large cell: 64 s on 32 vCPUs (AMD EPYC).", "r²SCAN relaxation, in the large cell, 4 runs: 7 to 13 s each on one H100.", "PBE0 relaxation, in the main cell, 5 runs: 7 to 12 s each on one H100.", "PBE0 band edges, in the primitive cell (14 atoms): 19 s on 32 vCPUs (AMD EPYC)."]}